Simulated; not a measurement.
{"formula": "HgNpCl5", "space_group": "P-1", "property": "Mössbauer parameters", "of": {"nucleus": "237Np"}, "method": {"name": "r²SCAN+rVV10", "program": "dft", "known_error": "In our tests its isomer shifts missed 6 measured ones by 6 mm/s on average, of a range of 92."}, "notes": ["The parameters are for atoms at rest. They are calculated with harder PAW data than usual. Velocities are for the γ ray of 59.54 keV. The coupling is eQVzz, for the ground level's tabulated quadrupole moment Q of +3886 mb (Stone, IAEA, INDC(NDS)-0833, 2021). A site's number counts its element's sites in the structure's order.", "The isomer shift is against NpAl₂, from the density at the nucleus by a straight line that is fitted to the measured shifts of 6 sites. So few sites, of which only one is in a metal, make the known error itself unsure. The one of Np(VI) was missed by 16 mm/s when it was left out of the fit. We haven't compared this nucleus's calculated couplings with measured ones.", "Spin–orbit coupling is left out, which can move the gradients at and beside Hg and Np. In our tests it moved some heavy elements' by next to nothing, and Bi's in Bi₂Se₃ by over half.", "The gradients are those of the magnetic state, whose order, uneven filling of the orbitals or slight distortion can give a site a gradient or an asymmetry that the structure's symmetry forbids.", "The remaining notes are on the crystal's structure and ground state.", "A partly filled 5f shell has several states in r²SCAN, and a calculation can end in one that is up to 0.1 eV per atom above the lowest, with another gap and another ranking of the magnetic orders.", "The ground state's moments on neptunium are the spins alone, without the orbital moments that spin–orbit coupling brings. The real moments on neptunium, and their order, may be quite different, or they may vanish.", "r²SCAN puts the filled 5f levels of neptunium too high and the empty ones too low, so the real gap may be much wider than r²SCAN's, as it was by 1.5 to 2 eV in our tests of three dioxides.", "r²SCAN+rVV10 can choose the wrong magnetic order, or give one to a crystal that really has none."], "caution": "The crystal's structure or ground state is in some doubt; see the notes after the results.", "structure": {"cell": {"a": 6.281, "b": 8.07, "c": 9.212, "alpha": 67.65, "beta": 79.26, "gamma": 76.22}, "sites": [["Hg", "2i", 0.4329, 0.3849, 0.1316], ["Np", "1a", 0, 0, 0], ["Np", "1g", 0, 0.5, 0.5], ["Cl", "2i", 0.0488, 0.2627, 0.0733], ["Cl", "2i", 0.1886, 0.7563, 0.261], ["Cl", "2i", 0.2649, 0.5007, 0.6727], ["Cl", "2i", 0.2857, 0.2405, 0.4161], ["Cl", "2i", 0.3796, 0.9887, 0.8362]], "relaxed_in": "r²SCAN+rVV10", "starting_structure": "a calculated one from the Alexandria database"}, "values": {"sites": {"Np1": {"isomer_shift_mm_per_s": -4, "quadrupole_coupling_mm_per_s": null}, "Np2": {"isomer_shift_mm_per_s": -3, "quadrupole_coupling_mm_per_s": null}}, "mean_isomer_shift_mm_per_s": -4}, "ground_state": {"method": "r²SCAN+rVV10", "program": "dft", "energy_above_hull_meV_per_atom": 72, "magnetic_order": "ferromagnetic", "kind_of_order_is_decided_in_this_method": false}, "notes_on_the_results": {"notes": ["At Np1 the calculation gives a quadrupole coupling eQVzz of +51.06 mm/s, from Vzz = +26.1 towards a neighbouring Cl and η = 0.48, with Vzz in 10²¹ V/m².", "At Np2 the calculation gives a quadrupole coupling eQVzz of −41.78 mm/s, from Vzz = −21.4 towards a neighbouring Cl and η = 0.62, with Vzz in 10²¹ V/m².", "No quadrupole coupling is given as a value, since the f shell may be partly filled, and this calculation can't be relied on for which of its orbitals are filled.", "No hyperfine field is given, since at Np it usually comes mostly from the 5f electrons' orbital moment, which needs spin–orbit coupling.", "The remaining notes are on the crystal's structure and ground state.", "The crystal's relaxation moved far from the starting structure.", "The magnetic order is undecided, since the lowest states are too close to rank with confidence."]}, "run_times": {"this_property": ["r²SCAN+rVV10 single point with electric field gradients (14 atoms, 96 k-points, spin-polarised, 800 eV cutoff): 9.6 min on 16 vCPUs (Intel Xeon)."]}}